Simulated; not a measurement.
{"formula": "Dy2O3", "space_group": "Ia-3", "property": "a dopant's or impurity's charge states, levels and formation energy", "of": {"defect": "Si on O's site"}, "series": ["Guests on O's site in Dy2O3 (Ia-3)", "Si on O's site in different crystals"], "results": {"r²SCAN": {"method": {"name": "r²SCAN supercell at one k-point, searched from several starting structures in PBEsol, corrected for its size, and set against HSE06's band edges, with the energies of the states that are stable or nearly so from a larger supercell of 160 atoms", "program": "VASP 6.6.1 for the supercells and the alignment of the band edges, and our DFT code for the host's permittivities, gap in HSE06 and competing phases, with our own scripts for the search, the relaxations and the size correction", "known_error": "As it's run here, against 16 measured levels of s and p elements on a site (12 in Si or Ge), this method was 0.09 eV off on average, or 7% of the gap (34% at worst), where guessing mid-gap is 31% off. That passed our mark. It gave no value for 2 more. The tests of the method as it's run here weren't blind: the calculation, and our rules for which values count, were refined after results on those cases had been seen, though nothing was fitted to them. Formation energies were checked only for 8 interstitial 3d metals in Si, and were 0.43 eV (16%) from measured ones on average, and mostly too low.", "formation_energies": "They are VASP's, all lowered by 0.35 eV, which is our DFT code's difference from it on single points at a charge of +4, each with its own elements. That is because VASP's PAW files here are lighter. For these runs in our DFT code, VASP's structures were stretched evenly by 0.67% in length, to its own lattice for this crystal. At a charge of −2 the shifted energy still lies about 0.25 eV above our DFT code's. The codes' difference can change with the guest's valence and bonds, so at another charge most of that shift may not apply."}, "values": {"host_band_gap_in_HSE06_eV": 5.45, "stable_charges": null, "transition_levels": [{"charges": "+6/+5", "above_valence_band_eV": 2.05, "below_conduction_band_eV": 3.4}, {"charges": "+5/+4", "above_valence_band_eV": 2.1, "below_conduction_band_eV": 3.35}, {"charges": "+4/+3", "above_valence_band_eV": 3.27, "below_conduction_band_eV": 2.19}, {"charges": "+3/+2", "above_valence_band_eV": null, "below_conduction_band_eV": null}, {"charges": "+2/0", "above_valence_band_eV": null, "below_conduction_band_eV": null}, {"charges": "0/-2", "above_valence_band_eV": 4.8, "below_conduction_band_eV": 0.65}], "formation_energy_with_fermi_level_at_valence_band_top_eV": {"+6": -9.13, "+5": -7.08, "+4": -4.98, "+3": -1.72, "+2": null, "+1": 5.63, "0": 9.0, "-1": 13.82, "-2": 18.61}, "formation_energy_with_fermi_level_in_mid_gap_eV": 5.92, "growth_for_these_energies": {"chemical_potentials_from_elements_at_0_K_eV": {"Si": 0.0, "O": 0.0}}, "unpaired_electrons": {"+6": 0, "+5": 1, "+4": 0, "+3": 1, "+2": 0, "0": 0, "-2": 0}}, "bader_charges": {"method": "Bader's partition of r²SCAN's density in our DFT code, on VASP's structures and spins, in units of e. They are usually much smaller than formal charges. For these runs in our DFT code, VASP's structures were stretched evenly by 0.67% in length, to its own lattice for this crystal.", "doubt": "For this defect, or for many in silicon, our DFT code warned of the partition, or left some electrons in basins without a nucleus. So all these charges may be far off.", "by_the_cell's_charge": {"+6": {"guest": 3.28, "atom_that_it_replaces": -1.44, "nearest_neighbours": [{"element": "O", "count": 4, "mean_charge": -1.6, "in_the_perfect_crystal": -1.44}]}, "+5": {"guest": 3.28, "atom_that_it_replaces": -1.44, "nearest_neighbours": [{"element": "O", "count": 4, "mean_charge": -1.61, "in_the_perfect_crystal": -1.44}]}, "+4": {"guest": 1.84, "atom_that_it_replaces": -1.44, "nearest_neighbours": [{"element": "O", "count": 3, "mean_charge": -1.59, "in_the_perfect_crystal": -1.44}]}, "+3": {"guest": 1.82, "atom_that_it_replaces": -1.44, "nearest_neighbours": [{"element": "O", "count": 3, "mean_charge": -1.59, "in_the_perfect_crystal": -1.44}]}, "0": {"guest": -0.76, "atom_that_it_replaces": -1.44, "nearest_neighbours": [{"element": "O", "count": 1, "mean_charge": -1.56, "in_the_perfect_crystal": -1.44}]}, "−2": {"guest": -1.79, "atom_that_it_replaces": -1.44, "nearest_neighbours": [{"element": "Dy", "count": 4, "mean_charge": 1.95, "in_the_perfect_crystal": 2.16}, {"element": "O", "count": 1, "mean_charge": -1.42, "in_the_perfect_crystal": -1.44}]}}}, "second_code": {"method": "Our DFT code repeated the stable states in r²SCAN as single points on VASP's structures and spins, with its own PAW files and its own energies of the elements. It then searched each for a lower electronic state, with the spin free and the atoms held. The structures, the band edges, any change in a larger supercell and any hydrogen-like estimate are taken from the first calculation, so those aren't checked. For these runs in our DFT code, VASP's structures were stretched evenly by 0.67% in length, to its own lattice for this crystal.", "levels_above_valence_band": {"(+6/+5)": {"VASP_eV": 2.05, "dft_eV": 2.07, "difference_as_percent_of_the_gap": 0.3}, "(+5/+4)": {"VASP_eV": 2.1, "dft_eV": 2.21, "difference_as_percent_of_the_gap": 2.1}, "(+4/+3)": {"VASP_eV": 3.27, "dft_eV": 3.23, "difference_as_percent_of_the_gap": -0.7}, "(0/−2)": {"VASP_eV": 4.8, "dft_eV": 4.71, "difference_as_percent_of_the_gap": -1.7}}, "formation_energy_from_the_elements_in_mid_gap": {"VASP_eV": 6.27, "dft_eV": 5.92, "difference_as_percent": -5.6}, "search_by_charge": {"+6": "It found no state more than 0.05 eV lower.", "+5": "It found no state more than 0.05 eV lower.", "+4": "It found no state more than 0.05 eV lower.", "+3": "It found no state more than 0.05 eV lower.", "0": "It found no state more than 0.05 eV lower.", "−2": "It found no state more than 0.05 eV lower."}}, "g0w0": {"method": "Our DFT code ran G₀W₀ from r²SCAN, without spin–orbit coupling, on the host's own cell, with a k-mesh of 2×2×2, and on the defect's closed shells, with the supercell's 80 sites and one k-point. A closed shell's quasiparticle gives the level with the atoms held, and our own code corrects that for the cell's size, taking its charge as a point. VASP's energy of the relaxation that follows is added where an electron leaves, and subtracted where one arrives. A level that takes several electrons at once is the mean of its steps. These levels weren't converged in the cell's size or checked against measurements, and a d or f level can depend strongly on the functional from which G₀W₀ starts.", "host's_gap_eV": 5.9, "levels": {"(+6/+5)": {"r²SCAN's_level_as_percent_of_HSE06's_gap": 38, "G₀W₀'s_level_above_its_valence_band_eV": 2.26, "as_percent_of_its_gap": 38, "steps": [{"from_charge": 6, "to_charge": 5, "G₀W₀'s_level_with_the_atoms_held_eV": 3.4, "r²SCAN's_relaxation_energy_in_the_first_supercell_eV": 0.9, "change_in_a_larger_supercell_eV": -0.23}]}, "(+5/+4)": {"r²SCAN's_level_as_percent_of_HSE06's_gap": 38, "G₀W₀'s_level_above_its_valence_band_eV": 2.08, "as_percent_of_its_gap": 35, "steps": [{"from_charge": 4, "to_charge": 5, "G₀W₀'s_level_with_the_atoms_held_eV": -0.01, "r²SCAN's_relaxation_energy_in_the_first_supercell_eV": 2.29, "change_in_a_larger_supercell_eV": -0.2}]}, "(+4/+3)": {"r²SCAN's_level_as_percent_of_HSE06's_gap": 60, "G₀W₀'s_level_above_its_valence_band_eV": 3.49, "as_percent_of_its_gap": 59, "steps": [{"from_charge": 4, "to_charge": 3, "G₀W₀'s_level_with_the_atoms_held_eV": 4.39, "r²SCAN's_relaxation_energy_in_the_first_supercell_eV": 0.87, "change_in_a_larger_supercell_eV": -0.03}]}, "(0/−2)": {"r²SCAN's_level_as_percent_of_HSE06's_gap": 88, "G₀W₀'s_level_above_its_valence_band_eV": 5.04, "as_percent_of_its_gap": 85, "steps": [{"from_charge": 0, "to_charge": -1, "G₀W₀'s_level_with_the_atoms_held_eV": 5.86, "r²SCAN's_relaxation_energy_in_the_first_supercell_eV": 0.77}, {"from_charge": -2, "to_charge": -1, "G₀W₀'s_level_with_the_atoms_held_eV": 4.01, "r²SCAN's_relaxation_energy_in_the_first_supercell_eV": 0.95, "change_in_a_larger_supercell_eV": 0.03}]}}}}, "HSE06": {"method": {"name": "HSE06 supercell at one k-point, with the atoms relaxed from where r²SCAN left them after a search in PBEsol, and corrected for its size, with r²SCAN's changes of energy in a larger supercell of 160 atoms", "program": "Our DFT code, after the semilocal runs in VASP 6.6.1, with our own scripts for the search, the relaxations and the size correction", "known_error": "As it's run here, against 18 measured levels of s and p elements on a site (13 in Si or Ge), this method was 0.08 eV off on average, or 9% of the gap (36% at worst), and mostly too high, where guessing mid-gap is 32% off. That passed our mark. The tests of the method as it's run here weren't blind: the calculation, and our rules for which values count, were refined after results on those cases had been seen, though nothing was fitted to them."}, "values": {"host_band_gap_eV": 5.46, "stable_charges": null, "transition_levels": [{"charges": "+6/+5", "above_valence_band_eV": 1.99, "below_conduction_band_eV": 3.47}, {"charges": "+5/+4", "above_valence_band_eV": 2.14, "below_conduction_band_eV": 3.32}, {"charges": "+4/+3", "above_valence_band_eV": 3.19, "below_conduction_band_eV": 2.27}, {"charges": "+3/0", "above_valence_band_eV": null, "below_conduction_band_eV": null}, {"charges": "0/-2", "above_valence_band_eV": 4.82, "below_conduction_band_eV": 0.64}], "capture_of_a_carrier": {"charge_before": 3, "captures": "hole", "zero_phonon_line_eV": 3.19, "relaxation_energy_eV": 0.9, "mean_phonon_energy_meV": 50, "huang_rhys_factor": 17.9, "classical_barrier_to_nonradiative_capture_eV": 1.46, "emission_peak_if_radiative_eV": 2.29, "emission_width_at_300_K_eV": 0.58}}}, "DD-RSH-CAM": {"method": {"name": "DD-RSH-CAM supercell at one k-point, with the atoms relaxed from where r²SCAN left them after a search in PBEsol, and corrected for its size, with r²SCAN's changes of energy in a larger supercell of 160 atoms", "program": "Our DFT code, after the semilocal runs in VASP 6.6.1, with our own scripts for the search, the relaxations and the size correction", "known_error": "As it's run here, against 16 measured levels of s and p elements on a site (13 in Si or Ge), this method was 0.10 eV off on average, or 10% of the gap (42% at worst), and mostly too high, where guessing mid-gap is 31% off. That passed our mark. It gave no value for 2 more. The tests of the method as it's run here weren't blind: the calculation, and our rules for which values count, were refined after results on those cases had been seen, though nothing was fitted to them."}, "values": {"host_band_gap_eV": 6.73, "stable_charges": null, "transition_levels": [{"charges": "+6/+5", "above_valence_band_eV": 2.82, "below_conduction_band_eV": 3.91}, {"charges": "+5/+4", "above_valence_band_eV": 3.37, "below_conduction_band_eV": 3.36}, {"charges": "+4/+3", "above_valence_band_eV": 4.09, "below_conduction_band_eV": 2.63}, {"charges": "+3/0", "above_valence_band_eV": null, "below_conduction_band_eV": null}, {"charges": "0/-2", "above_valence_band_eV": 5.81, "below_conduction_band_eV": 0.91}], "capture_of_a_carrier": {"charge_before": 4, "captures": "hole", "zero_phonon_line_eV": 3.37, "relaxation_energy_eV": 2.88, "mean_phonon_energy_meV": null, "huang_rhys_factor": null, "classical_barrier_to_nonradiative_capture_eV": null, "emission_peak_if_radiative_eV": null, "emission_width_at_300_K_eV": null}}}}, "formation_energy_from_the_elements_in_mid_gap": {"about": "The guest comes from its element at 0 K, and any atom that it replaces returns to its own, so no compound limits their chemical potentials. The Fermi level is in the middle of HSE06's gap, and each method has its own lowest charge there. The elements have r²SCAN's structures and magnetic orders in each method, but for weak moments and moves worth under 0.05 eV, and any change that r²SCAN found in a larger supercell is added in each. Unless it's noted otherwise, the r²SCAN and rev-vdW-DF2 values are VASP's, shifted by our DFT code's difference from it on single points in r²SCAN. The HSE06 value comes from the same code and supercells as its levels, with no dispersion forces. The rev-vdW-DF2 value comes from single points in VASP on r²SCAN's structures and spins, at each charge within 0.5 eV of the lowest in r²SCAN. HSE06's and rev-vdW-DF2's formation energies haven't been checked against measurements. The shift of VASP's values is 0.35 eV downwards.", "r²SCAN": {"program": "VASP, shifted towards our DFT code", "charge": 4, "energy_eV": 5.92}, "HSE06": {"no_value": "It isn't settled in this method."}, "rev-vdW-DF2": {"program": "VASP, shifted towards our DFT code", "charge": 4, "energy_eV": 6.24}, "agreement": {"on_the_sign": "they agree", "spread_eV": 0.32, "spread_as_percent_of_the_mean_size": 5}}, "explaining_quantities": {"about": "These are for the first supercell, and the charges that came out stable, except those whose energy is only an estimate. Each functional relaxes from the last one's structure, and stops once it's predicted to gain under 8 meV more (16 in r²SCAN, after its first step), so distances may be a few hundredths of an Å off its own minimum, or still the last one's. One k-point can split bonds that should be equal, by as much as 6% for a soft centre in a narrow gap, and so a splitting of that size doesn't show a real distortion. A guest's move off its site may be false too. Orbitals are Kohn–Sham ones at the supercell's one k-point, which misses the band edges, and count from that functional's own valence-band top with no correction for the cell's charge, so they aren't transition levels. The nearest atoms needn't all be bonded.", "host_band_edges_on_r²SCAN's_structure_with_the_mean_potentials_aligned": {"r²SCAN": {"valence_band_top_eV": 0.0, "conduction_band_bottom_eV": 4.52}, "HSE06": {"valence_band_top_eV": -0.75, "conduction_band_bottom_eV": 4.7}}, "host_static_permittivity_in_r²SCAN_principal_values": [12.7, 12.7, 12.7], "r²SCAN": {"moments_and_shares": "within VASP's atomic spheres", "nearest_atoms_of_the_replaced_atom_Å": {"Dy": [2.25, 2.26, 2.28, 2.34]}, "by_charge": {"+6": {"is_settled": false, "nearest_atoms_Å": {"O": [1.63, 1.63, 1.64, 1.65]}, "guest_off_its_site_Å": 2.36, "largest_move_of_a_host_atom_Å": 2.51, "the_cell's_moment_μB": 0, "highest_filled_orbital": {"eV": -0.07, "percent_on_the_guest": 0}, "lowest_empty_orbital": {"eV": 3.4, "percent_on_the_guest": 0}}, "+5": {"is_settled": false, "nearest_atoms_Å": {"O": [1.63, 1.63, 1.64, 1.65]}, "guest_off_its_site_Å": 2.41, "largest_move_of_a_host_atom_Å": 2.66, "the_cell's_moment_μB": 1, "moment_on_the_guest_μB": 0.0, "highest_filled_orbital": {"eV": 2.33, "percent_on_the_guest": 0}, "lowest_empty_orbital": {"eV": 3.6, "percent_on_the_guest": 0}}, "+4": {"is_settled": false, "nearest_atoms_Å": {"O": [1.68, 1.69, 1.71, 2.78]}, "guest_off_its_site_Å": 2.35, "largest_move_of_a_host_atom_Å": 0.82, "the_cell's_moment_μB": 0, "highest_filled_orbital": {"eV": 0.85, "percent_on_the_guest": 21}, "lowest_empty_orbital": {"eV": 3.93, "percent_on_the_guest": 4}}, "+3": {"is_settled": false, "nearest_atoms_Å": {"O": [1.69, 1.69, 1.71], "Dy": [2.8]}, "guest_off_its_site_Å": 2.43, "largest_move_of_a_host_atom_Å": 0.78, "the_cell's_moment_μB": 1, "moment_on_the_guest_μB": 0.02, "highest_filled_orbital": {"eV": 2.97, "percent_on_the_guest": 5}, "lowest_empty_orbital": {"eV": 4.23, "percent_on_the_guest": 2}}, "0": {"is_settled": false, "nearest_atoms_Å": {"O": [1.82], "Dy": [2.57, 2.76, 2.8]}, "guest_off_its_site_Å": 1.44, "largest_move_of_a_host_atom_Å": 0.44, "the_cell's_moment_μB": 0, "highest_filled_orbital": {"eV": 2.44, "percent_on_the_guest": 26}, "lowest_empty_orbital": {"eV": 4.37, "percent_on_the_guest": 7}}, "-2": {"is_settled": false, "nearest_atoms_Å": {"Dy": [2.52, 2.55, 2.59, 3.02, 3.08], "O": [2.67, 3.12, 3.12]}, "guest_off_its_site_Å": 0.85, "largest_move_of_a_host_atom_Å": 0.41, "the_cell's_moment_μB": 0, "highest_filled_orbital": {"eV": 3.17, "percent_on_the_guest": 21}, "lowest_empty_orbital": {"eV": 4.93, "percent_on_the_guest": 0}}}}, "HSE06": {"moments_and_shares": "Hirshfeld's and Voronoi's, in our DFT code", "nearest_atoms_of_the_replaced_atom_Å": {"Dy": [2.25, 2.26, 2.28, 2.34]}, "by_charge": {"+6": {"is_settled": false, "nearest_atoms_Å": {"O": [1.62, 1.62, 1.63, 1.63]}, "guest_off_its_site_Å": 2.35, "largest_move_of_a_host_atom_Å": 2.52, "the_cell's_moment_μB": 0, "highest_filled_orbital": {"eV": -0.07, "percent_on_the_guest": 0}, "lowest_empty_orbital": {"eV": 4.43, "percent_on_the_guest": 1}}, "+5": {"is_settled": false, "nearest_atoms_Å": {"O": [1.62, 1.62, 1.63, 1.64]}, "guest_off_its_site_Å": 2.41, "largest_move_of_a_host_atom_Å": 2.66, "the_cell's_moment_μB": 1, "moment_on_the_guest_μB": 0.03, "highest_filled_orbital": {"eV": 2.8, "percent_on_the_guest": 1}, "lowest_empty_orbital": {"eV": 4.57, "percent_on_the_guest": 1}}, "+4": {"is_settled": false, "nearest_atoms_Å": {"O": [1.67, 1.67, 1.69, 2.78]}, "guest_off_its_site_Å": 2.37, "largest_move_of_a_host_atom_Å": 0.82, "the_cell's_moment_μB": 0, "highest_filled_orbital": {"eV": 1.12, "percent_on_the_guest": 38}, "lowest_empty_orbital": {"eV": 4.86, "percent_on_the_guest": 4}}, "+3": {"is_settled": false, "nearest_atoms_Å": {"O": [1.67, 1.68, 1.69], "Dy": [2.79]}, "guest_off_its_site_Å": 2.45, "largest_move_of_a_host_atom_Å": 0.78, "the_cell's_moment_μB": 1, "moment_on_the_guest_μB": 0.04, "highest_filled_orbital": {"eV": 3.46, "percent_on_the_guest": 6}, "lowest_empty_orbital": {"eV": 5.18, "percent_on_the_guest": 3}}, "0": {"is_settled": false, "nearest_atoms_Å": {"O": [1.81], "Dy": [2.59, 2.75, 2.78]}, "guest_off_its_site_Å": 1.45, "largest_move_of_a_host_atom_Å": 0.43, "the_cell's_moment_μB": 0, "highest_filled_orbital": {"eV": 2.82, "percent_on_the_guest": 46}, "lowest_empty_orbital": {"eV": 5.33, "percent_on_the_guest": 22}}, "-2": {"is_settled": false, "nearest_atoms_Å": {"Dy": [2.52, 2.56, 2.59, 3.02, 3.06], "O": [2.64, 3.1, 3.11]}, "guest_off_its_site_Å": 0.87, "largest_move_of_a_host_atom_Å": 0.41, "the_cell's_moment_μB": 0, "highest_filled_orbital": {"eV": 3.62, "percent_on_the_guest": 41}, "lowest_empty_orbital": {"eV": 5.89, "percent_on_the_guest": 1}}}}, "DD-RSH-CAM": {"moments_and_shares": "Hirshfeld's and Voronoi's, in our DFT code", "nearest_atoms_of_the_replaced_atom_Å": {"Dy": [2.25, 2.26, 2.28, 2.34]}, "by_charge": {"+6": {"is_settled": false, "nearest_atoms_Å": {"O": [1.6, 1.61, 1.62, 1.62]}, "guest_off_its_site_Å": 2.35, "largest_move_of_a_host_atom_Å": 2.51, "the_cell's_moment_μB": 0, "highest_filled_orbital": {"eV": -0.06, "percent_on_the_guest": 0}, "lowest_empty_orbital": {"eV": 5.7, "percent_on_the_guest": 1}}, "+5": {"is_settled": false, "nearest_atoms_Å": {"O": [1.61, 1.61, 1.62, 1.62]}, "guest_off_its_site_Å": 2.41, "largest_move_of_a_host_atom_Å": 2.66, "the_cell's_moment_μB": 1, "moment_on_the_guest_μB": 0.03, "highest_filled_orbital": {"eV": 3.28, "percent_on_the_guest": 1}, "lowest_empty_orbital": {"eV": 5.86, "percent_on_the_guest": 1}}, "+4": {"is_settled": false, "nearest_atoms_Å": {"O": [1.65, 1.65, 1.66, 2.78]}, "guest_off_its_site_Å": 2.37, "largest_move_of_a_host_atom_Å": 0.85, "the_cell's_moment_μB": 0, "highest_filled_orbital": {"eV": 1.51, "percent_on_the_guest": 40}, "lowest_empty_orbital": {"eV": 6.11, "percent_on_the_guest": 5}}, "+3": {"is_settled": false, "nearest_atoms_Å": {"O": [1.65, 1.66, 1.66, 2.8]}, "guest_off_its_site_Å": 2.46, "largest_move_of_a_host_atom_Å": 0.8, "the_cell's_moment_μB": 1, "moment_on_the_guest_μB": 0.04, "highest_filled_orbital": {"eV": 4.03, "percent_on_the_guest": 6}, "lowest_empty_orbital": {"eV": 6.54, "percent_on_the_guest": 3}}, "0": {"is_settled": false, "nearest_atoms_Å": {"O": [1.79], "Dy": [2.58, 2.77, 2.8]}, "guest_off_its_site_Å": 1.47, "largest_move_of_a_host_atom_Å": 0.43, "the_cell's_moment_μB": 0, "highest_filled_orbital": {"eV": 3.31, "percent_on_the_guest": 48}, "lowest_empty_orbital": {"eV": 6.71, "percent_on_the_guest": 22}}, "-2": {"is_settled": false, "nearest_atoms_Å": {"Dy": [2.53, 2.57, 2.59, 3.03, 3.07], "O": [2.64, 3.1, 3.12]}, "guest_off_its_site_Å": 0.88, "largest_move_of_a_host_atom_Å": 0.42, "the_cell's_moment_μB": 0, "highest_filled_orbital": {"eV": 4.12, "percent_on_the_guest": 43}, "lowest_empty_orbital": {"eV": 7.2, "percent_on_the_guest": 1}}}}}, "structure": {"host": {"relaxed_in": "r²SCAN", "relaxed_by": "VASP 6.6.1", "cell": {"a": 10.599}, "sites": [["Dy", "8a", 0, 0, 0], ["Dy", "24d", 0.2823, 0, 0.25], ["O", "48e", 0.0986, 0.1412, 0.6295]], "starting_structure": "a calculated one from the Materials Project"}, "defect_in_r²SCAN": {"supercell_vectors_Å": [[0.0, 0.0, -10.599], [0.0, 10.599, 0.0], [10.599, 0.0, 0.0]], "the_16_nearest_atoms_from_the_guest_by_charge_Å": {"+6, not settled": [["O", -0.96, -0.87, -0.98], ["O", -0.92, 0.92, 0.98], ["O", 0.97, 1.02, -0.85], ["O", 0.96, -0.95, 0.94], ["O", 1.7, -1.55, -1.74], ["Dy", 2.87, -0.34, -0.41], ["Dy", 0.15, 2.95, 0.18], ["Dy", 0.15, -0.08, 2.95], ["Dy", -2.99, -0.04, -0.08], ["Dy", 0.29, -2.95, -0.46], ["Dy", 0.28, -0.17, -2.98], ["O", -0.74, -3.85, 1.22], ["O", -1.28, -1.39, 3.68], ["O", -1.23, 1.27, -3.75], ["O", -0.82, 3.83, -1.42], ["O", -3.61, -1.42, 1.54]], "+5, not settled": [["O", -0.95, -0.89, -0.98], ["O", -0.93, 0.91, 0.99], ["O", 0.91, 1.02, -0.91], ["O", 0.92, -0.99, 0.95], ["O", 1.83, -1.48, -1.64], ["Dy", 2.88, -0.17, -0.21], ["Dy", -2.93, -0.03, -0.04], ["Dy", 0.31, 0.0, 2.94], ["Dy", 0.31, 2.93, 0.29], ["Dy", 0.38, -2.92, -0.42], ["Dy", 0.4, -0.14, -2.94], ["O", -0.65, -3.83, 1.26], ["O", -1.13, 1.29, -3.72], ["O", -1.15, -1.35, 3.7], ["O", -0.68, 3.82, -1.34], ["O", -3.54, -1.4, 1.59]], "+4, not settled": [["O", -1.0, 0.84, 1.06], ["O", -1.01, -0.99, -0.92], ["O", 0.8, -1.11, 1.02], ["O", 1.85, 1.36, 1.56], ["O", 1.84, -1.42, -1.52], ["Dy", 2.8, -0.07, 0.06], ["Dy", 0.41, -0.18, -2.82], ["Dy", 0.37, 2.81, 0.46], ["Dy", -2.93, -0.07, 0.07], ["Dy", 0.36, -2.93, -0.32], ["Dy", 0.41, 0.05, 2.94], ["O", -0.62, 3.73, -1.24], ["O", -1.11, 1.26, -3.63], ["O", -3.55, 1.31, -1.56], ["O", -1.11, -1.37, 3.77], ["O", -0.65, -3.9, 1.35]], "+3, not settled": [["O", -1.0, 0.84, 1.06], ["O", -1.01, -1.0, -0.92], ["O", 0.82, -1.1, 1.02], ["Dy", 2.8, 0.07, -0.04], ["O", 1.87, -1.37, -1.57], ["O", 1.86, 1.4, 1.57], ["Dy", 0.45, -0.05, -2.81], ["Dy", 0.47, 2.81, 0.32], ["Dy", -2.91, -0.03, 0.02], ["Dy", 0.4, -2.89, -0.37], ["Dy", 0.44, 0.1, 2.92], ["O", -3.47, 1.36, -1.61], ["O", -1.08, 1.33, -3.68], ["O", -0.65, 3.8, -1.29], ["O", -0.63, -3.85, 1.29], ["O", -1.1, -1.33, 3.74]], "0, not settled": [["O", -1.13, 1.25, 0.69], ["Dy", -0.18, 0.19, 2.56], ["Dy", -0.29, -2.57, -0.98], ["Dy", 2.62, -0.03, -0.99], ["Dy", -0.01, 2.74, -0.89], ["Dy", -2.76, 0.4, -0.89], ["O", 1.25, -1.49, -2.3], ["O", 1.58, 1.52, -2.13], ["O", -1.86, -1.22, -2.13], ["Dy", -0.14, 0.14, -3.12], ["O", -1.5, 1.78, -2.33], ["O", -1.57, -1.5, 3.06], ["Dy", 2.16, -2.5, 1.8], ["O", 1.25, 1.84, 3.06], ["O", 1.38, -1.14, 3.41], ["O", -1.55, -3.61, 0.61]], "-2, not settled": [["Dy", -0.73, 0.65, 2.32], ["Dy", 2.22, 0.26, -1.24], ["Dy", -0.62, -2.22, -1.19], ["O", -1.84, 1.84, 0.58], ["Dy", 1.64, -2.03, 1.52], ["Dy", -0.47, 2.92, -0.88], ["O", 0.81, -1.18, -2.77], ["O", 1.08, 1.85, -2.27], ["O", -2.25, -0.86, -2.23], ["Dy", -3.1, 0.76, -0.92], ["Dy", -0.58, 0.47, -3.28], ["O", 0.86, -0.72, 3.26], ["O", 3.35, -1.1, 0.41], ["O", 0.89, -3.51, -0.02], ["O", -2.05, -1.1, 2.91], ["O", 3.28, 1.79, -0.02]]}}}, "notes": {"on all the methods": ["Charges from +6 to −2 were calculated, in a supercell of 80 atoms whose images lie 10.6 Å apart. There, at one mean-value k-point, away from Γ, VASP relaxed 189 defect structures with PBEsol, and then, with r²SCAN, the best at each charge that the defect held. A relaxation stops, often at its first step in the second functional, once it is predicted to gain under 4 meV more in the first or 8 meV in the second (16 after its first step), and that gain is counted. One that runs out of steps may have up to 50 meV left. The size correction (after Kumagai and Oba) uses a static permittivity of 12.7. Of the structures in PBEsol, 92 began from random distortions, at charges of +6, +5, +4, +3, +2, +1, 0, −1 and −2. Where PBEsol left other forms near the best there, the lowest few were relaxed in r²SCAN too. Last, 17 in PBEsol began from the best structure of a nearby charge. That stage found no clearly lower state that is counted. Since the first supercell's size can decide between close structures, one more of them, at a charge of +4, was relaxed in r²SCAN in a larger one too. No clearly lower state came of that.", "At a charge of +3, +4 and +5 it has moved so far that it is really an interstitial beside a vacancy.", "Only the nearest neighbours are listed, so longer bonds may be left out.", "Every value leaves out spin–orbit coupling, which in r²SCAN narrows the host's gap by 0.02 eV (0%).", "The host was relaxed with its symmetry kept. On a coarser k-mesh that both codes took, VASP's gap with the supercell's PAW files differs from our DFT code's in HSE06 by +0.041 eV (+0.7%), and in DD-RSH-CAM by +0.044 eV (+0.7%). The conduction-band bottom is set by our DFT code's gap, so depths below it from VASP's cells would change by as much against VASP's own.", "DD-RSH-CAM's share of exact exchange comes from the electronic permittivity in r²SCAN, and wasn't made self-consistent.", "The search can still miss a lower structure. In 91 settled defects of a random sample, twelve further random starting structures at each charge that they held lowered the least energy at some Fermi level by over 0.1 eV in 11, in r²SCAN's first supercell. The median of those falls was 0.4 eV (17% of the gap), and the largest 1.9 eV. Counting unstable charges too, 27 of 424 states fell by over 0.1 eV. This record's values include no such further random structures.", "Our DFT code ran the hybrids, and any G₀W₀, on VASP's lattice, where its own r²SCAN has this crystal under a pressure of 3.3 GPa. ", "To scale any error here, 0.1 eV is 1.8% of this crystal's gap in HSE06. The tests and other runs of ours that the methods' notes cite mostly used earlier builds of the programs."], "on r²SCAN": ["Aligned by the mean electrostatic potential, HSE06's valence-band top lies 0.75 eV below r²SCAN's, and its conduction-band bottom 0.18 eV above r²SCAN's, whose gap is 4.52 eV with the supercell's settings. The 4f electrons of Dy are held in the core, so any band edge, level or trapping that they would bring is left out. Unless it is said below, a deep level stays put while those edges move, so its depth changes by that edge's shift.", "With r²SCAN, VASP also relaxed the states that are stable or nearly so in a larger supercell, of 160 atoms whose images lie 15.0 Å apart, and corrected them likewise. That changed their energies by +0.66 eV at +6, +0.42 eV at +5, +0.22 eV at +4, +0.18 eV at +3, +0.10 eV at +2, −0.01 eV at +1, −0.04 eV at 0, −0.04 eV at −1 and −0.01 eV at −2. The results include those changes, while the structures and the relaxation that follows a capture are the first cell's. Any other charge takes the change of the nearest one that was repeated. Counting from the valence-band top, the first cell alone gave (+6/+5) at 2.29 eV; (+5/+4) at 2.30 eV; (+4/+3) at 3.30 eV; (+3/0) at 3.65 eV; (0/−2) at 4.79 eV. Not all of that is settled. A still larger cell might move (+6/+5), (+5/+4) and the formation energy by up to as much again, either way.", "The level (0/−2) takes more than one electron at once, but there the charge −1 lies 0.01 eV higher, so near that a negative U isn't shown.", "At a charge of −2, it has 4 Dy at 2.52 to 3.02 Å and 1 O at 2.67 Å, where O had 4 Dy at 2.25 to 2.34 Å, and lies 0.9 Å off the site. At a charge of 0, it has 1 O at 1.82 Å, where O had 4 Dy at 2.25 to 2.34 Å (of which 4 Dy are now 2.57 to 3.76 Å away), and lies 1.4 Å off the site. At a charge of +3, with one unpaired electron and 56% of the atoms' spin on two Dy, it has 3 O at 1.70 Å, where O had 4 Dy at 2.25 to 2.34 Å (of which 4 Dy are now 2.80 to 4.82 Å away), and lies 2.4 Å off the site, and one O atom has moved 0.8 Å off its site. At a charge of +4, it has 3 O at 1.69 Å, where O had 4 Dy at 2.25 to 2.34 Å (of which 4 Dy are now 2.81 to 4.83 Å away), and lies 2.4 Å off the site, and one O atom has moved 0.8 Å towards the defect's site. At a charge of +5, with one unpaired electron and 69% of the atoms' spin on four Dy, it has 4 O at 1.64 Å, where O had 4 Dy at 2.25 to 2.34 Å (of which 4 Dy are now 2.90 to 4.83 Å away), and lies 2.4 Å off the site, and one O atom has moved 2.7 Å towards the defect's site.", "At a charge of +2 it or the atoms near it can rearrange, but the best such structure that was found misses being stable by 0.17 eV where it comes nearest: it has 2 O at 1.74 to 1.77 Å, where O had 4 Dy at 2.25 to 2.34 Å (of which 4 Dy are now 2.73 to 4.07 Å away), and lies 1.7 Å off the site.", "Of that relaxation, 0.33 eV is the correction for the cell's size, mostly for the ions' polarisation beyond it. The motion and its forces are only those within the cell. By the forces that set off that motion, the phonons' mean energy is 50 meV, and so the Huang–Rhys factor is 19. That makes the band 0.51 eV wide at half its height in the cold, and 0.59 eV at 300 K. The two states' parabolas cross 1.4 eV up, which is the classical barrier to capture without light. Any error in HSE06's gap passes into these energies. Stiff modes rule the phonons' mean energy, so the Huang–Rhys factor is a lower bound. The hole is taken from its band's edge, though by this method it first traps itself in this crystal, by 0.48 eV, which would lower the zero-phonon line by as much. In our tests of an earlier version of this method in GaN, emission peaks were 0.15 to 0.9 eV too low, or 4 to 26% of its gap.", "At a charge of +6 the correction for the cell's size is 5.0 eV. It takes the charge as a point, and hasn't been tested here at so high a charge, so what rests on that state is less sure than usual.", "The closed shell at a charge of +2 came out unstable beside a stable open one, from whose structure it may not have been started. So a lower form or spin of it may have been missed, and its energy and levels aren't settled.", "These numbers aren't settled, and are only for information. The charges that came out stable are +6, +5, +4, +3, 0 and −2. With the Fermi level at the valence-band top, the formation energy came out at 2.03 eV at a charge of +2. Counted from the valence-band top, the runs put the level (+3/0) at 3.57 eV.", "The size correction reaches 5.0 eV in the first supercell, so the energy at a charge of +6, +5 and +4 is less sure. The charge +5 is stable by only 0.02 eV, which is within this method's error, so it may not be stable at all. Its structure at a charge of +6 isn't described here, and may differ by bonds that are broken or made. HSE06 often makes so wide a gap too narrow, by a few tenths of an eV or, in the widest, by over 2 eV, so levels may lie further from one edge or both than is given, and one just inside the true gap may be missed. The edges' error also passes into the formation energies of charged states, and of those with a shallow or localised carrier.", "The formation energies count from the elements at 0 K, and not from a real growth, since a compound that limits that is held out so that predictions can be checked on it. So they don't tell how readily the defect forms, and may be below zero.", "Between the charges +4 and +3 this Si's Bader charge changes by only 0.02 e, so the carriers that make that difference probably lie mostly on the host's atoms."], "on HSE06": ["Our DFT code then relaxed the perfect cell and nine of the defect's structures in HSE06, on the same lattice. The perfect cell's atoms hardly moved. The valence-band top and the gap of 5.46 eV are HSE06's by our DFT code for the crystal's own cell, whose atoms were relaxed likewise, but on a k-mesh and with its symmetry kept. That widened the gap by 0.01 eV. The 4f electrons of Dy are held in the core, so any band edge, level or trapping that they would bring is left out.", "The study in r²SCAN has these doubts. The closed shell at a charge of +2 came out unstable beside a stable open one, from whose structure it may not have been started. So a lower form or spin of it may have been missed, and its energy and levels aren't settled. The hybrid started only from its structures, so a level beside a charge of +2 isn't settled here either.", "At each structure's end our DFT code searched for a lower electronic state, with the net spin free. The atoms were held in that search, so it can miss a state that is lower only once they have moved. For the states that count it found none more than 0.03 eV lower.", "With r²SCAN, VASP also relaxed the states that are stable or nearly so in a larger supercell, of 160 atoms whose images lie 15.0 Å apart, and corrected them likewise. That changed their energies by +0.66 eV at +6, +0.42 eV at +5, +0.22 eV at +4, +0.18 eV at +3, +0.10 eV at +2, −0.01 eV at +1, −0.04 eV at 0, −0.04 eV at −1 and −0.01 eV at −2. HSE06 wasn't run in that cell, and its energies at those charges are given the same changes. A still larger cell might move a level by up to as much again, either way. Any other charge takes the change of the nearest one that was repeated.", "As the Fermi level rises through the gap, the defect's charge seems to go from +6 to +5, then +4, then +3, then 0, then −2. (+6/+5) lies 1.99 eV above the valence-band top and 3.47 eV below the conduction-band bottom. (+5/+4) lies 2.14 eV above the valence-band top and 3.32 eV below the conduction-band bottom. (+4/+3) lies 3.19 eV above the valence-band top and 2.27 eV below the conduction-band bottom. (+3/0) isn't settled, and came out 3.61 eV above the valence-band top and 1.85 eV below the conduction-band bottom. It takes more than one electron at once (negative U), and there the charge +2 lies 0.22 eV higher and +1 lies 0.34 eV higher. (0/−2) lies 4.82 eV above the valence-band top and 0.64 eV below the conduction-band bottom. It takes more than one electron at once, but there the charge −1 lies 0.03 eV higher, so near that a negative U isn't shown.", "Not all of that study's levels are settled.", "At a charge of −2, it has 5 Dy at 2.52 to 3.06 Å and 1 O at 2.64 Å, where O had 4 Dy at 2.25 to 2.34 Å, and lies 0.9 Å off the site. At a charge of 0, it has 1 O at 1.81 Å, where O had 4 Dy at 2.25 to 2.34 Å (of which 4 Dy are now 2.59 to 3.77 Å away), and lies 1.5 Å off the site. At a charge of +3, with one unpaired electron and 61% of the atoms' spin on three Dy, it has 3 O at 1.68 Å, where O had 4 Dy at 2.25 to 2.34 Å (of which 4 Dy are now 2.79 to 4.85 Å away), and lies 2.4 Å off the site, and one O atom has moved 0.8 Å off its site. At a charge of +4, it has 3 O at 1.68 Å, where O had 4 Dy at 2.25 to 2.34 Å (of which 4 Dy are now 2.80 to 4.84 Å away), and lies 2.4 Å off the site, and one O atom has moved 0.8 Å towards the defect's site. At a charge of +5, with one unpaired electron and 71% of the atoms' spin on four Dy, it has 4 O at 1.63 Å, where O had 4 Dy at 2.25 to 2.34 Å (of which 4 Dy are now 2.90 to 4.82 Å away), and lies 2.4 Å off the site, and one O atom has moved 2.7 Å towards the defect's site.", "At a charge of +2 it can rearrange, but the best such structure that was found misses being stable by 0.22 eV where it comes nearest: it has 2 O at 1.74 Å, where O had 4 Dy at 2.25 to 2.34 Å (of which 4 Dy are now 2.74 to 4.11 Å away), and lies 1.7 Å off the site.", "The defect's own relaxation in HSE06 gained 0.02 eV at +6, 0.03 eV at +5, 0.03 eV at +4, 0.03 eV at +3, 0.02 eV at +2, 0.01 eV at +1, 0.01 eV at 0, 0.01 eV at −1 and 0.01 eV at −2.", "At a charge of +3 the defect can capture a hole from the valence-band top, which frees 3.19 eV. The atoms then move, by 3.3 amu^½ Å in mass-weighted distance, and give 0.90 eV to phonons, so the emission peaks at 2.29 eV. Of that relaxation, 0.32 eV is the correction for the cell's size, mostly for the ions' polarisation beyond it. The motion and its forces are only those within the cell. By the forces that set off that motion, the phonons' mean energy is 50 meV, and so the Huang–Rhys factor is 18. That makes the band 0.50 eV wide at half its height in the cold, and 0.58 eV at 300 K. The two states' parabolas cross 1.5 eV up, which is the classical barrier to capture without light. Any error in HSE06's gap passes into these energies. Stiff modes rule the phonons' mean energy, so the Huang–Rhys factor is a lower bound. This hybrid's light, as it's calculated here, wasn't checked against measurement.", "At a charge of +6 the correction for the cell's size is 4.5 eV. It takes the charge as a point, and hasn't been tested here at so high a charge, so what rests on that state is less sure than usual.", "The charge +5 is stable by only 0.08 eV, which is within this method's error, so it may not be stable at all. HSE06 often makes so wide a gap too narrow, by a few tenths of an eV or, in the widest, by over 2 eV, so levels may lie further from one edge or both than is given, and one just inside the true gap may be missed."], "on DD-RSH-CAM": ["Our DFT code then relaxed the perfect cell and nine of the defect's structures in DD-RSH-CAM, on the same lattice. The perfect cell's atoms hardly moved. The valence-band top and the gap of 6.73 eV are DD-RSH-CAM's by our DFT code for the crystal's own cell, whose atoms were relaxed likewise, but on a k-mesh and with its symmetry kept. That narrowed the gap by 0.01 eV. The 4f electrons of Dy are held in the core, so any band edge, level or trapping that they would bring is left out. DD-RSH-CAM's share of exact exchange falls from 100% at short range to 25% at long range, which is the inverse of the crystal's electronic permittivity, and is half way between at 0.3 Å.", "The study in r²SCAN has these doubts. The closed shell at a charge of +2 came out unstable beside a stable open one, from whose structure it may not have been started. So a lower form or spin of it may have been missed, and its energy and levels aren't settled. The hybrid started only from its structures, so a level beside a charge of +2 isn't settled here either.", "At each structure's end our DFT code searched for a lower electronic state, with the net spin free. The atoms were held in that search, so it can miss a state that is lower only once they have moved. For the states that count it found none more than 0.03 eV lower.", "With r²SCAN, VASP also relaxed the states that are stable or nearly so in a larger supercell, of 160 atoms whose images lie 15.0 Å apart, and corrected them likewise. That changed their energies by +0.66 eV at +6, +0.42 eV at +5, +0.22 eV at +4, +0.18 eV at +3, +0.10 eV at +2, −0.01 eV at +1, −0.04 eV at 0, −0.04 eV at −1 and −0.01 eV at −2. DD-RSH-CAM wasn't run in that cell, and its energies at those charges are given the same changes. A still larger cell might move a level by up to as much again, either way. Any other charge takes the change of the nearest one that was repeated.", "As the Fermi level rises through the gap, the defect's charge seems to go from +6 to +5, then +4, then +3, then 0, then −2. (+6/+5) lies 2.82 eV above the valence-band top and 3.91 eV below the conduction-band bottom. (+5/+4) lies 3.37 eV above the valence-band top and 3.36 eV below the conduction-band bottom. (+4/+3) lies 4.09 eV above the valence-band top and 2.63 eV below the conduction-band bottom. (+3/0) isn't settled, and came out 4.66 eV above the valence-band top and 2.07 eV below the conduction-band bottom. It takes more than one electron at once (negative U), and there the charge +2 lies 0.36 eV higher and +1 lies 0.45 eV higher. (0/−2) lies 5.81 eV above the valence-band top and 0.91 eV below the conduction-band bottom. It takes more than one electron at once, but there the charge −1 lies 0.03 eV higher, so near that a negative U isn't shown.", "That puts (+6/+5) 3.40 eV, (+5/+4) 3.35 eV, (+4/+3) 2.19 eV, (+3/0) 1.88 eV and (0/−2) 0.65 eV below HSE06's conduction-band bottom. Not all of that study's levels are settled.", "At a charge of −2, it has 5 Dy at 2.53 to 3.07 Å and 1 O at 2.64 Å, where O had 4 Dy at 2.25 to 2.34 Å, and lies 0.9 Å off the site. At a charge of 0, it has 1 O at 1.79 Å, where O had 4 Dy at 2.25 to 2.34 Å (of which 4 Dy are now 2.58 to 3.78 Å away), and lies 1.5 Å off the site. At a charge of +3, with one unpaired electron and 61% of the atoms' spin on three Dy, it has 3 O at 1.66 Å, where O had 4 Dy at 2.25 to 2.34 Å (of which 4 Dy are now 2.80 to 4.87 Å away), and lies 2.5 Å off the site, and one O atom has moved 0.8 Å off its site. At a charge of +4, it has 3 O at 1.65 Å, where O had 4 Dy at 2.25 to 2.34 Å (of which 4 Dy are now 2.80 to 4.84 Å away), and lies 2.4 Å off the site, and one O atom has moved 0.8 Å towards the defect's site. At a charge of +5, with one unpaired electron and 71% of the atoms' spin on four Dy, it has 4 O at 1.61 Å, where O had 4 Dy at 2.25 to 2.34 Å (of which 4 Dy are now 2.90 to 4.84 Å away), and lies 2.4 Å off the site, and one O atom has moved 2.7 Å towards the defect's site.", "At a charge of +2 it can rearrange, but the best such structure that was found misses being stable by 0.36 eV where it comes nearest: it has 2 O at 1.71 Å, where O had 4 Dy at 2.25 to 2.34 Å (of which 4 Dy are now 2.74 to 4.12 Å away), and lies 1.7 Å off the site.", "The defect's own relaxation in DD-RSH-CAM gained 0.07 eV at +6, 0.07 eV at +5, 0.07 eV at +4, 0.07 eV at +3, 0.04 eV at +2, 0.03 eV at +1, 0.02 eV at 0, 0.02 eV at −1 and 0.02 eV at −2.", "At a charge of +4 the defect can capture a hole from the valence-band top, which frees 3.37 eV. The atoms then rearrange, by 11.3 amu^½ Å in mass-weighted distance, and give 2.88 eV to phonons, so the emission peaks at 0.49 eV. That relaxation includes its change of −0.13 eV from the first supercell to the larger one in r²SCAN, since that cell changed the two charges' energies unequally. Of the first supercell's 3.01 eV, 0.38 eV is the correction for the cell's size, mostly for the ions' polarisation beyond it. The motion and its forces are only those within the cell. An atom moves by 1.5 Å or more, even to the nearest copy of the final structure. Any error in DD-RSH-CAM's gap passes into these energies. So this capture's relaxation probably includes a step from one well to another, which one pair of parabolas doesn't describe, and no phonon energy, Huang–Rhys factor, barrier or width is given. By these energies so much of what the capture frees goes to phonons that it would hardly give light, so its peak is only for information. This hybrid's light, as it's calculated here, wasn't checked against measurement.", "At a charge of +6 the correction for the cell's size is 4.5 eV. It takes the charge as a point, and hasn't been tested here at so high a charge, so what rests on that state is less sure than usual.", "In our tests on oxides of Zn, Cd or main-group metals, DD-RSH-CAM's gap was usually wider than the measured one, in nine of them by 0.7 eV on average. So this gap may be too wide, and levels may lie nearer one edge or both than is given."]}, "run_times": ["HSE06 single point, with a search for lower states, in our DFT code, 2 runs (80 atoms): 321 to 390 s each on 8 vCPUs (AMD EPYC, Intel Xeon).", "HSE06 relaxation, with a search for lower states, in our DFT code, 10 runs (80 atoms): 262 to 2,102 s each on 8 vCPUs (AMD EPYC, Intel Xeon).", "HSE06 band edges of the host in our DFT code (40 atoms): 62 s on 16 vCPUs (AMD EPYC).", "HSE06 relaxation of the host's own cell in our DFT code (40 atoms): 125 s on 8 vCPUs (AMD EPYC).", "HSE06 band edges of the host in our DFT code (40 atoms): 200 s on 8 vCPUs (Intel Xeon).", "DD-RSH-CAM single point, with a search for lower states, in our DFT code, 2 runs (80 atoms): 574 to 988 s each on 8 vCPUs (AMD EPYC, Intel Xeon).", "DD-RSH-CAM relaxation, with a search for lower states, in our DFT code, 10 runs (80 atoms): 232 to 3,439 s each on 8 vCPUs (AMD EPYC, Intel Xeon).", "DD-RSH-CAM band edges of the host in our DFT code (40 atoms): 78 s on 16 vCPUs (AMD EPYC).", "DD-RSH-CAM relaxation of the host's own cell in our DFT code (40 atoms): 244 s on 8 vCPUs (AMD EPYC).", "DD-RSH-CAM band edges of the host in our DFT code (40 atoms): 572 s on 8 vCPUs (Intel Xeon).", "HSE06 single point of a reference in our DFT code, 2 runs (2 atoms): 10 to 11 s each on 8 vCPUs (AMD EPYC).", "r²SCAN single point, with a search for lower states, in our DFT code, 7 runs (80 atoms): 59 to 186 s each on 8 vCPUs (AMD EPYC, Intel Xeon).", "r²SCAN single point of a reference in our DFT code, 2 runs (2 atoms): 3 to 9 s each on 8 vCPUs (AMD EPYC).", "G₀W₀ of the host in our DFT code (40 atoms): 27 s on 16 vCPUs (Intel Xeon).", "G₀W₀ of a doped supercell in our DFT code, 5 runs (80 atoms): 109 to 117 s each on 16 vCPUs (AMD EPYC)."]}